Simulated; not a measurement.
{"formula": "Si", "space_group": "Fd-3m", "property": "a dopant's or impurity's charge states, levels and formation energy", "of": {"defect": "I on Si's site"}, "series": ["Guests on Si's site in Si (Fd-3m)", "I on Si's site in different crystals"], "results": {"r²SCAN": {"method": {"name": "r²SCAN supercell at one k-point, searched from several starting structures in PBEsol, corrected for its size, and set against HSE06's band edges, with the energies of the states that are stable or nearly so from a larger supercell of 128 atoms at four k-points", "program": "VASP 6.6.1 for the supercells and the alignment of the band edges, and our DFT code for the host's permittivities, gap in HSE06 and competing phases, with our own scripts for the search, the relaxations and the size correction", "known_error": "As it's run here, against 16 measured levels of s and p elements on a site (12 in Si or Ge), this method was 0.09 eV off on average, or 7% of the gap (34% at worst), where guessing mid-gap is 31% off. That passed our mark. It gave no value for 2 more. The tests of the method as it's run here weren't blind: the calculation, and our rules for which values count, were refined after results on those cases had been seen, though nothing was fitted to them. Formation energies were checked only for 8 interstitial 3d metals in Si, and were 0.43 eV (16%) from measured ones on average, and mostly too low.", "formation_energies": "They are VASP's, all shifted by under 0.01 eV, which is our DFT code's difference from it on single points at a charge of +1, each with its own elements. That is because VASP's PAW files here are lighter."}, "values": {"host_band_gap_in_HSE06_eV": 1.14, "stable_charges": [2, 1, 0], "transition_levels": [{"charges": "+2/+1", "above_valence_band_eV": 0.4, "below_conduction_band_eV": 0.74}, {"charges": "+1/0", "above_valence_band_eV": 0.99, "below_conduction_band_eV": 0.15}], "formation_energy_with_fermi_level_at_valence_band_top_eV": {"+3": 3.85, "+2": 3.78, "+1": 4.18, "0": 5.17, "-1": 6.69}, "formation_energy_with_fermi_level_in_mid_gap_eV": 4.75, "growth_for_these_energies": {"favours_the_defect": "most", "chemical_potentials_from_elements_at_0_K_eV": {"I": -1.06, "Si": 0.0}, "in_equilibrium_with": ["I₂ gas at 1000 K and 1 bar"]}, "unpaired_electrons": {"+2": 1, "+1": 0, "0": 1}, "capture_of_a_carrier": {"check_of_the_relaxation_energy": {"method": "r²SCAN in VASP, on its own structures, corrected for each cell's size", "in_the_first_supercell_at_one_k_point_eV": 0.03, "in_128_atoms_with_four_k_points_eV": 0.02}, "charge_before": 2, "captures": "electron", "zero_phonon_line_eV": 0.74, "relaxation_energy_eV": 0.03, "mean_phonon_energy_meV": null, "huang_rhys_factor": null, "classical_barrier_to_nonradiative_capture_eV": null, "emission_peak_if_radiative_eV": 0.71, "emission_width_at_300_K_eV": 0.1}}, "bader_charges": {"method": "Bader's partition of r²SCAN's density in our DFT code, on VASP's structures and spins, in units of e. They are usually much smaller than formal charges.", "doubt": "For this defect, or for many in silicon, our DFT code warned of the partition, or left some electrons in basins without a nucleus. So all these charges may be far off.", "by_the_cell's_charge": {"+2": {"guest": -0.32, "atom_that_it_replaces": 0.0, "nearest_neighbours": [{"element": "Si", "count": 4, "mean_charge": -0.54, "in_the_perfect_crystal": 0.0}]}, "+1": {"guest": -0.3, "atom_that_it_replaces": 0.0, "nearest_neighbours": [{"element": "Si", "count": 4, "mean_charge": -0.54, "in_the_perfect_crystal": 0.0}]}, "0": {"guest": -0.34, "atom_that_it_replaces": 0.0, "nearest_neighbours": [{"element": "Si", "count": 4, "mean_charge": -0.51, "in_the_perfect_crystal": 0.0}]}}}, "second_code": {"method": "Our DFT code repeated the stable states in r²SCAN as single points on VASP's structures and spins, with its own PAW files and its own energies of the elements. It then searched each for a lower electronic state, with the spin free and the atoms held. The structures, the band edges, any change in a larger supercell and any hydrogen-like estimate are taken from the first calculation, so those aren't checked.", "levels_above_valence_band": {"(+2/+1)": {"VASP_eV": 0.4, "dft_eV": 0.4, "difference_as_percent_of_the_gap": -0.3}, "(+1/0)": {"VASP_eV": 0.99, "dft_eV": 0.99, "difference_as_percent_of_the_gap": -0.6}}, "formation_energy_from_the_elements_in_mid_gap": {"VASP_eV": 3.69, "dft_eV": 3.69, "difference_as_percent": 0.0}, "search_by_charge": {"+2": "It found no state more than 0.05 eV lower.", "+1": "It found no state more than 0.05 eV lower.", "0": "It found no state more than 0.05 eV lower."}}, "g0w0": {"method": "Our DFT code ran G₀W₀ from r²SCAN, without spin–orbit coupling, on the host's own cell, with a k-mesh of 5×5×5, and on the defect's closed shells, with the supercell's 54 sites and one k-point. A closed shell's quasiparticle gives the level with the atoms held, and our own code corrects that for the cell's size, taking its charge as a point. VASP's energy of the relaxation that follows is added where an electron leaves, and subtracted where one arrives. A level that takes several electrons at once is the mean of its steps. These levels weren't converged in the cell's size or checked against measurements, and a d or f level can depend strongly on the functional from which G₀W₀ starts.", "host's_gap_eV": 1.29, "levels": {"(+2/+1)": {"r²SCAN's_level_as_percent_of_HSE06's_gap": 35, "G₀W₀'s_level_above_its_valence_band_eV": 0.53, "as_percent_of_its_gap": 41, "steps": [{"from_charge": 1, "to_charge": 2, "G₀W₀'s_level_with_the_atoms_held_eV": 0.55, "r²SCAN's_relaxation_energy_eV": 0.03, "change_in_a_larger_supercell_eV": -0.05}]}, "(+1/0)": {"r²SCAN's_level_as_percent_of_HSE06's_gap": 87, "G₀W₀'s_level_above_its_valence_band_eV": 1.02, "as_percent_of_its_gap": 79, "steps": [{"from_charge": 1, "to_charge": 0, "G₀W₀'s_level_with_the_atoms_held_eV": 1.26, "r²SCAN's_relaxation_energy_eV": 0.19, "change_in_a_larger_supercell_eV": -0.05}]}}}}, "HSE06": {"method": {"name": "HSE06 supercell at one k-point, with the atoms relaxed from where r²SCAN left them after a search in PBEsol, and corrected for its size, with r²SCAN's changes of energy in a larger supercell of 128 atoms at four k-points", "program": "Our DFT code, after the semilocal runs in VASP 6.6.1, with our own scripts for the search, the relaxations and the size correction", "known_error": "As it's run here, against 18 measured levels of s and p elements on a site (13 in Si or Ge), this method was 0.08 eV off on average, or 9% of the gap (36% at worst), and mostly too high, where guessing mid-gap is 32% off. That passed our mark. The tests of the method as it's run here weren't blind: the calculation, and our rules for which values count, were refined after results on those cases had been seen, though nothing was fitted to them."}, "values": {"host_band_gap_eV": 1.14, "stable_charges": [2, 1, 0], "transition_levels": [{"charges": "+2/+1", "above_valence_band_eV": 0.41, "below_conduction_band_eV": 0.74}, {"charges": "+1/0", "above_valence_band_eV": 0.99, "below_conduction_band_eV": 0.15}], "capture_of_a_carrier": {"check_of_the_relaxation_energy": {"method": "r²SCAN in VASP, on its own structures, corrected for each cell's size", "in_the_first_supercell_at_one_k_point_eV": 0.03, "in_128_atoms_with_four_k_points_eV": 0.02}, "charge_before": 2, "captures": "electron", "zero_phonon_line_eV": 0.74, "relaxation_energy_eV": 0.05, "mean_phonon_energy_meV": null, "huang_rhys_factor": null, "classical_barrier_to_nonradiative_capture_eV": null, "emission_peak_if_radiative_eV": 0.69, "emission_width_at_300_K_eV": 0.11}}}, "DD-RSH-CAM": {"method": {"name": "DD-RSH-CAM supercell at one k-point, with the atoms relaxed from where r²SCAN left them after a search in PBEsol, and also from where the other hybrid did, and corrected for its size, with r²SCAN's changes of energy in a larger supercell of 128 atoms at four k-points", "program": "Our DFT code, after the semilocal runs in VASP 6.6.1, with our own scripts for the search, the relaxations and the size correction", "known_error": "As it's run here, against 16 measured levels of s and p elements on a site (13 in Si or Ge), this method was 0.10 eV off on average, or 10% of the gap (42% at worst), and mostly too high, where guessing mid-gap is 31% off. That passed our mark. It gave no value for 2 more. The tests of the method as it's run here weren't blind: the calculation, and our rules for which values count, were refined after results on those cases had been seen, though nothing was fitted to them."}, "values": {"host_band_gap_eV": 1.09, "stable_charges": [2, 1, 0], "transition_levels": [{"charges": "+2/+1", "above_valence_band_eV": 0.34, "below_conduction_band_eV": 0.75}, {"charges": "+1/0", "above_valence_band_eV": 0.96, "below_conduction_band_eV": 0.12}], "capture_of_a_carrier": {"check_of_the_relaxation_energy": {"method": "r²SCAN in VASP, on its own structures, corrected for each cell's size", "in_the_first_supercell_at_one_k_point_eV": 0.03, "in_128_atoms_with_four_k_points_eV": 0.02}, "charge_before": 2, "captures": "electron", "zero_phonon_line_eV": 0.75, "relaxation_energy_eV": 0.04, "mean_phonon_energy_meV": null, "huang_rhys_factor": null, "classical_barrier_to_nonradiative_capture_eV": null, "emission_peak_if_radiative_eV": 0.7, "emission_width_at_300_K_eV": 0.11}}}}, "agreement": "The functionals r²SCAN, HSE06 and DD-RSH-CAM agree that this defect can turn positive (a donor level), and that it is stable at a charge of +2, +1 and 0. A level counts here however deep it is, and needn't dope the crystal. Of the levels that can be compared, (+2/+1) differs most: r²SCAN, HSE06 and DD-RSH-CAM put it 35%, 36% and 31% of the way up their gaps, and differ by 5% of the gap. These results aren't independent: the hybrids start from r²SCAN's structures and spins, or from each other's, and try no other charge, and r²SCAN takes HSE06's band edges.", "formation_energy_from_the_elements_in_mid_gap": {"about": "The guest comes from its element at 0 K, and any atom that it replaces returns to its own, so no compound limits their chemical potentials. The Fermi level is in the middle of HSE06's gap, and each method has its own lowest charge there. The elements have r²SCAN's structures and magnetic orders in each method, but for weak moments and moves worth under 0.05 eV, and any change that r²SCAN found in a larger supercell is added in each. Unless it's noted otherwise, the r²SCAN and rev-vdW-DF2 values are VASP's, shifted by our DFT code's difference from it on single points in r²SCAN. The HSE06 value comes from the same code and supercells as its levels, with no dispersion forces. The rev-vdW-DF2 value comes from single points in VASP on r²SCAN's structures and spins, at each charge within 0.5 eV of the lowest in r²SCAN. HSE06's and rev-vdW-DF2's formation energies haven't been checked against measurements.", "r²SCAN": {"program": "VASP, shifted towards our DFT code", "charge": 1, "energy_eV": 3.69}, "HSE06": {"program": "our DFT code", "charge": 1, "energy_eV": 3.77, "by_charge_with_fermi_level_at_valence_band_top_eV": {"+2": 2.79, "+1": 3.2, "0": 4.19}}, "rev-vdW-DF2": {"program": "VASP, shifted towards our DFT code", "charge": 1, "energy_eV": 3.35}, "agreement": {"on_the_sign": "they agree", "spread_eV": 0.42, "spread_as_percent_of_the_mean_size": 12}}, "explaining_quantities": {"about": "These are for the first supercell, and the charges that came out stable, except those whose energy is only an estimate. Each functional relaxes from the last one's structure, and stops once it's predicted to gain under 8 meV more (16 in r²SCAN, after its first step), so distances may be a few hundredths of an Å off its own minimum, or still the last one's. One k-point can split bonds that should be equal, by as much as 6% for a soft centre in a narrow gap, and so a splitting of that size doesn't show a real distortion. A guest's move off its site may be false too. Orbitals are Kohn–Sham ones at the supercell's one k-point, which misses the band edges, and count from that functional's own valence-band top with no correction for the cell's charge, so they aren't transition levels. The nearest atoms needn't all be bonded.", "host_band_edges_on_r²SCAN's_structure_with_the_mean_potentials_aligned": {"r²SCAN": {"valence_band_top_eV": 0.0, "conduction_band_bottom_eV": 0.79}, "HSE06": {"valence_band_top_eV": -0.26, "conduction_band_bottom_eV": 0.88}}, "host_static_permittivity_in_r²SCAN_principal_values": [11.7, 11.7, 11.7], "r²SCAN": {"moments_and_shares": "within VASP's atomic spheres", "nearest_atoms_of_the_replaced_atom_Å": {"Si": [2.35, 2.35, 2.36, 2.36]}, "by_charge": {"+2": {"nearest_atoms_Å": {"Si": [2.7, 2.71, 2.81, 2.81]}, "guest_off_its_site_Å": 0.05, "largest_move_of_a_host_atom_Å": 0.43, "the_cell's_moment_μB": 1, "moment_on_the_guest_μB": 0.05, "highest_filled_orbital": {"eV": 0.19, "percent_on_the_guest": 18}, "lowest_empty_orbital": {"eV": 0.66, "percent_on_the_guest": 16}}, "+1": {"no_atom_moved_in_this_functional": true, "nearest_atoms_Å": {"Si": [2.71, 2.73, 2.83, 2.84]}, "guest_off_its_site_Å": 0.05, "largest_move_of_a_host_atom_Å": 0.47, "the_cell's_moment_μB": 0, "highest_filled_orbital": {"eV": 0.52, "percent_on_the_guest": 17}, "lowest_empty_orbital": {"eV": 1.11, "percent_on_the_guest": 20}}, "0": {"nearest_atoms_Å": {"Si": [2.69, 2.7, 2.72, 2.98]}, "guest_off_its_site_Å": 0.38, "largest_move_of_a_host_atom_Å": 0.49, "the_cell's_moment_μB": 1, "moment_on_the_guest_μB": 0.07, "highest_filled_orbital": {"eV": 0.69, "percent_on_the_guest": 17}, "lowest_empty_orbital": {"eV": 1.14, "percent_on_the_guest": 16}}}}, "HSE06": {"moments_and_shares": "Hirshfeld's and Voronoi's, in our DFT code", "nearest_atoms_of_the_replaced_atom_Å": {"Si": [2.35, 2.35, 2.36, 2.36]}, "by_charge": {"+2": {"nearest_atoms_Å": {"Si": [2.7, 2.71, 2.81, 2.81]}, "guest_off_its_site_Å": 0.04, "largest_move_of_a_host_atom_Å": 0.43, "the_cell's_moment_μB": 1, "moment_on_the_guest_μB": 0.11, "highest_filled_orbital": {"eV": 0.38, "percent_on_the_guest": 10}, "lowest_empty_orbital": {"eV": 1.05, "percent_on_the_guest": 7}}, "+1": {"nearest_atoms_Å": {"Si": [2.7, 2.72, 2.82, 2.83]}, "guest_off_its_site_Å": 0.04, "largest_move_of_a_host_atom_Å": 0.47, "the_cell's_moment_μB": 0, "highest_filled_orbital": {"eV": 0.66, "percent_on_the_guest": 8}, "lowest_empty_orbital": {"eV": 1.49, "percent_on_the_guest": 9}}, "0": {"nearest_atoms_Å": {"Si": [2.68, 2.69, 2.7, 3.01]}, "guest_off_its_site_Å": 0.41, "largest_move_of_a_host_atom_Å": 0.49, "the_cell's_moment_μB": 1, "moment_on_the_guest_μB": 0.13, "highest_filled_orbital": {"eV": 0.82, "percent_on_the_guest": 8}, "lowest_empty_orbital": {"eV": 1.51, "percent_on_the_guest": 8}}}}, "DD-RSH-CAM": {"moments_and_shares": "Hirshfeld's and Voronoi's, in our DFT code", "nearest_atoms_of_the_replaced_atom_Å": {"Si": [2.35, 2.35, 2.36, 2.36]}, "by_charge": {"+2": {"nearest_atoms_Å": {"Si": [2.7, 2.71, 2.81, 2.81]}, "guest_off_its_site_Å": 0.04, "largest_move_of_a_host_atom_Å": 0.43, "the_cell's_moment_μB": 1, "moment_on_the_guest_μB": 0.11, "highest_filled_orbital": {"eV": 0.33, "percent_on_the_guest": 9}, "lowest_empty_orbital": {"eV": 1.01, "percent_on_the_guest": 7}}, "+1": {"no_atom_moved_in_this_functional": true, "nearest_atoms_Å": {"Si": [2.71, 2.73, 2.83, 2.84]}, "guest_off_its_site_Å": 0.05, "largest_move_of_a_host_atom_Å": 0.47, "the_cell's_moment_μB": 0, "highest_filled_orbital": {"eV": 0.58, "percent_on_the_guest": 8}, "lowest_empty_orbital": {"eV": 1.46, "percent_on_the_guest": 8}}, "0": {"nearest_atoms_Å": {"Si": [2.69, 2.69, 2.71, 2.99]}, "guest_off_its_site_Å": 0.39, "largest_move_of_a_host_atom_Å": 0.49, "the_cell's_moment_μB": 1, "moment_on_the_guest_μB": 0.13, "highest_filled_orbital": {"eV": 0.76, "percent_on_the_guest": 9}, "lowest_empty_orbital": {"eV": 1.46, "percent_on_the_guest": 8}}}}}, "structure": {"host": {"relaxed_in": "r²SCAN", "relaxed_by": "our DFT code", "origin_choice": 2, "cell": {"a": 5.444}, "sites": [["Si", "8a", 0.125, 0.125, 0.125]], "starting_structure": "a measured one from the Crystallography Open Database"}, "defect_in_r²SCAN": {"supercell_vectors_Å": [[8.167, -8.167, 0.0], [8.167, 0.0, 8.167], [0.0, -8.167, 8.167]], "the_16_nearest_atoms_from_the_guest_by_charge_Å": {"+2": [["Si", 1.58, 1.58, -1.52], ["Si", -1.59, -1.58, -1.53], ["Si", 1.62, -1.61, 1.63], ["Si", -1.61, 1.62, 1.63], ["Si", 0.03, -2.76, -2.71], ["Si", -2.76, 0.03, -2.71], ["Si", -0.02, 2.76, -2.71], ["Si", 2.76, -0.02, -2.71], ["Si", 2.77, -2.76, 0.02], ["Si", -2.76, -2.76, 0.11], ["Si", -2.76, 2.77, 0.02], ["Si", 2.76, 2.76, 0.11], ["Si", -0.03, -2.75, 2.8], ["Si", -2.75, -0.03, 2.8], ["Si", 2.76, 0.04, 2.8], ["Si", 0.03, 2.76, 2.8]], "+1": [["Si", 1.59, 1.58, -1.52], ["Si", -1.58, -1.58, -1.58], ["Si", 1.67, -1.61, 1.61], ["Si", -1.61, 1.68, 1.62], ["Si", -2.73, 0.05, -2.73], ["Si", 0.06, -2.73, -2.73], ["Si", -2.73, -2.74, 0.09], ["Si", 0.0, 2.78, -2.72], ["Si", -2.72, 0.0, 2.78], ["Si", 2.78, 0.0, -2.72], ["Si", 0.0, -2.73, 2.78], ["Si", -2.73, 2.79, -0.01], ["Si", 2.79, -2.73, -0.01], ["Si", 2.78, 2.78, 0.1], ["Si", 2.78, 0.05, 2.78], ["Si", 0.05, 2.78, 2.78]], "0": [["Si", 1.38, 1.37, -1.86], ["Si", -1.85, 1.47, 1.3], ["Si", 1.48, -1.87, 1.3], ["Si", -1.67, -1.68, -1.81], ["Si", -0.19, 2.58, 2.47], ["Si", 2.59, -0.2, 2.47], ["Si", 2.59, 2.57, -0.27], ["Si", -2.94, -0.2, 2.48], ["Si", -0.18, -2.96, 2.48], ["Si", -2.95, 2.57, -0.32], ["Si", 2.59, -2.97, -0.32], ["Si", -0.2, 2.55, -3.03], ["Si", 2.56, -0.21, -3.03], ["Si", 1.17, 1.15, 3.75], ["Si", -2.89, -2.9, -0.25], ["Si", -2.9, -0.18, -3.02]]}}}, "notes": {"on all the methods": ["Charges from +3 to −1 were calculated, in a supercell of 54 atoms whose images lie 11.5 Å apart. There, at one mean-value k-point, away from Γ, VASP relaxed 49 defect structures with PBEsol, and then, with r²SCAN, the best at each charge that the defect held. A relaxation stops, often at its first step in the second functional, once it is predicted to gain under 4 meV more in the first or 8 meV in the second (16 after its first step), and that gain is counted. One that runs out of steps may have up to 50 meV left. The size correction (after Kumagai and Oba) uses a static permittivity of 11.7. Of the structures in PBEsol, 28 began from random distortions, at charges of +3, +2, +1, 0 and −1. Where PBEsol left other forms near the best there, the lowest few were relaxed in r²SCAN too. That stage found no clearly lower state that is counted.", "Only the nearest neighbours are listed, so longer bonds may be left out.", "Every value leaves out spin–orbit coupling, which in r²SCAN narrows the host's gap by 0.02 eV (2%).", "The host was relaxed with its symmetry kept. On a coarser k-mesh that both codes took, VASP's gap with the supercell's PAW files differs from our DFT code's in HSE06 by +0.010 eV (+0.9%), and in DD-RSH-CAM by +0.034 eV (+3.1%).", "DD-RSH-CAM's share of exact exchange comes from the electronic permittivity in r²SCAN, and wasn't made self-consistent. Fitted to the screening in the random-phase approximation on r²SCAN's bands, its inverse range is 1.23 Å⁻¹.", "The search can still miss a lower structure. In 91 settled defects of a random sample, twelve further random starting structures at each charge that they held lowered the least energy at some Fermi level by over 0.1 eV in 11, in r²SCAN's first supercell. The median of those falls was 0.4 eV (17% of the gap), and the largest 1.9 eV. Counting unstable charges too, 27 of 424 states fell by over 0.1 eV. This record's values include no such further random structures.", "To scale any error here, 0.1 eV is 8.8% of this crystal's gap in HSE06. The tests and other runs of ours that the methods' notes cite mostly used earlier builds of the programs."], "on r²SCAN": ["Aligned by the mean electrostatic potential, HSE06's valence-band top lies 0.26 eV below r²SCAN's, and its conduction-band bottom 0.09 eV above r²SCAN's, whose gap is 0.79 eV with the supercell's settings. Unless it is said below, a deep level stays put while those edges move, so its depth changes by that edge's shift.", "With r²SCAN, VASP also relaxed the states that are stable or nearly so in a larger supercell, of 128 atoms whose images lie 15.4 Å apart, and corrected them likewise. That changed their energies by +0.01 eV at +3, +0.06 eV at +2, +0.01 eV at +1 and −0.04 eV at 0. In that cell they and the perfect crystal were last relaxed with four k-points in place of one, which by itself changed their energies by up to 0.06 eV. The results include those changes, while the structures and the relaxation that follows a capture are the first cell's. Any other charge takes the change of the nearest one that was repeated. Counting from the valence-band top, the first cell alone gave (+2/+1) at 0.45 eV; (+1/0) at 1.04 eV.", "No negative state was found to be stable in the gap (though the crossing (0/−1) lies only 0.37 eV inside the conduction band).", "At a charge of +2, with one unpaired electron and 68% of the atoms' spin on two Si and one I, it has 4 Si at 2.70 to 2.81 Å, where Si had 4 Si at 2.36 Å. At a charge of +1, it has 4 Si at 2.71 to 2.84 Å, where Si had 4 Si at 2.36 Å. At a charge of 0, with one unpaired electron and 46% of the atoms' spin on one Si, it has 4 Si at 2.69 to 2.98 Å, where Si had 4 Si at 2.36 Å, and lies 0.4 Å off the site.", "At a charge of +2 the defect can capture an electron from the conduction-band bottom, which frees 0.74 eV. The atoms then move, by 0.7 amu^½ Å in mass-weighted distance, and give 0.03 eV to phonons, so the emission peaks at 0.71 eV. They relax too little within the cell for the phonons' energy to be told from noise, but by a classical estimate the band is 0.10 eV wide at half its height at 300 K. As it came, that energy is 45 meV, for a Huang–Rhys factor of 0.7, which is only for information. The two states' parabolas cross 3.9 eV up, which is the classical barrier to capture without light. Any error in HSE06's gap passes into these energies. With so little relaxation the barrier can't be told from noise either. In our tests of an earlier version of this method in GaN, emission peaks were 0.15 to 0.9 eV too low, or 4 to 26% of its gap.", "I₂ is taken as no richer than at 1000 K and 1 bar, and all else is at 0 K.", "The supercell's shape and volume were held, and the strain around this I reaches its images, so the formation energies may be too high or too low.", "At a charge of −1, where it isn't stable, the last carriers may be the band's own, which only so small a cell holds near the defect. The size correction reaches 1.7 eV in the first supercell, so the energy at a charge of +3 is less sure.", "The chemical potentials rest on energies at 0 K in r²SCAN, by our DFT code, of the elements, the host and any competing phases, each relaxed within its symmetry and searched for lower magnetic states in small cells. Those phases were picked from lists of known and predicted crystals by earlier calculations and learned potentials' estimates, so one may have been missed. Unmeasured cells that seem to be only the host with a little of the guest weren't counted."], "on HSE06": ["Our DFT code then relaxed the perfect cell and eight of the defect's structures in HSE06, on the same lattice. The perfect cell's atoms hardly moved. The valence-band top is the perfect cell's highest level, moved by HSE06's step from its k-point to the true top, and the gap of 1.1 eV is HSE06's by our DFT code.", "At each structure's end our DFT code searched for a lower electronic state, with the net spin free. The atoms were held in that search, so it can miss a state that is lower only once they have moved. For the states that count it found none more than 0.03 eV lower.", "With r²SCAN, VASP also relaxed the states that are stable or nearly so in a larger supercell, of 128 atoms whose images lie 15.4 Å apart, and corrected them likewise. That changed their energies by +0.01 eV at +3, +0.06 eV at +2, +0.01 eV at +1 and −0.04 eV at 0. In that cell they and the perfect crystal were last relaxed with four k-points in place of one, which by itself changed their energies by up to 0.06 eV. HSE06 wasn't run in that cell, and its energies at those charges are given the same changes. Any other charge takes the change of the nearest one that was repeated.", "As the Fermi level rises through the gap, the defect's charge goes from +2 to +1, then 0. (+2/+1) lies 0.41 eV above the valence-band top and 0.74 eV below the conduction-band bottom. (+1/0) lies 0.99 eV above the valence-band top and 0.15 eV below the conduction-band bottom. No negative state was found to be stable in the gap (though the crossing (0/−1) lies only 0.25 eV inside the conduction band).", "Counting from the valence-band top, the study from r²SCAN's energies, in the same gap, has (+2/+1) at 0.40 eV; (+1/0) at 0.99 eV.", "At a charge of +2, with one unpaired electron and 49% of the atoms' spin on two Si and one I, it has 4 Si at 2.70 to 2.81 Å, where Si had 4 Si at 2.36 Å. At a charge of +1, it has 4 Si at 2.70 to 2.83 Å, where Si had 4 Si at 2.36 Å. At a charge of 0, with one unpaired electron and 35% of the atoms' spin on one Si, it has 4 Si at 2.68 to 3.01 Å, where Si had 4 Si at 2.36 Å, and lies 0.4 Å off the site.", "The defect's own relaxation in HSE06 gained 0.01 eV at +3, 0.00 eV at +2, 0.01 eV at +1, 0.01 eV at 0 and 0.01 eV at −1.", "At a charge of +2 the defect can capture an electron from the conduction-band bottom, which frees 0.74 eV. The atoms then move, by 0.8 amu^½ Å in mass-weighted distance, and give 0.05 eV to phonons, so the emission peaks at 0.69 eV. They relax too little within the cell for the phonons' energy to be told from noise, but by a classical estimate the band is 0.11 eV wide at half its height at 300 K. As it came, that energy is 45 meV, for a Huang–Rhys factor of 1.0, which is only for information. The two states' parabolas cross 2.6 eV up, which is the classical barrier to capture without light. Any error in HSE06's gap passes into these energies. With so little relaxation the barrier can't be told from noise either. This hybrid's light, as it's calculated here, wasn't checked against measurement."], "on DD-RSH-CAM": ["Our DFT code then relaxed the perfect cell and nine of the defect's structures in DD-RSH-CAM, on the same lattice. The perfect cell's atoms hardly moved. The valence-band top is the perfect cell's highest level, moved by DD-RSH-CAM's step from its k-point to the true top, and the gap of 1.1 eV is DD-RSH-CAM's by our DFT code. DD-RSH-CAM's share of exact exchange falls from 100% at short range to 8% at long range, which is the inverse of the crystal's electronic permittivity, and is half way between at 0.4 Å.", "At each structure's end our DFT code searched for a lower electronic state, with the net spin free. The atoms were held in that search, so it can miss a state that is lower only once they have moved. For the states that count it found none more than 0.03 eV lower.", "At a charge of −1 the defect was also relaxed from the structure and spin that it has in HSE06, which gave the state that counts, whose gain on relaxing is from there.", "With r²SCAN, VASP also relaxed the states that are stable or nearly so in a larger supercell, of 128 atoms whose images lie 15.4 Å apart, and corrected them likewise. That changed their energies by +0.01 eV at +3, +0.06 eV at +2, +0.01 eV at +1 and −0.04 eV at 0. In that cell they and the perfect crystal were last relaxed with four k-points in place of one, which by itself changed their energies by up to 0.06 eV. DD-RSH-CAM wasn't run in that cell, and its energies at those charges are given the same changes. Any other charge takes the change of the nearest one that was repeated.", "As the Fermi level rises through the gap, the defect's charge goes from +2 to +1, then 0. (+2/+1) lies 0.34 eV above the valence-band top and 0.75 eV below the conduction-band bottom. (+1/0) lies 0.96 eV above the valence-band top and 0.12 eV below the conduction-band bottom. No negative state was found to be stable in the gap (though the crossing (0/−1) lies only 0.23 eV inside the conduction band).", "Counting from the valence-band top, the study from r²SCAN's energies, in HSE06's gap of 1.1 eV, has (+2/+1) at 0.40 eV; (+1/0) at 0.99 eV. That puts (+2/+1) 0.74 eV and (+1/0) 0.15 eV below HSE06's conduction-band bottom.", "At a charge of +2, with one unpaired electron and 47% of the atoms' spin on two Si and one I, it has 4 Si at 2.70 to 2.81 Å, where Si had 4 Si at 2.36 Å. At a charge of +1, it has 4 Si at 2.71 to 2.84 Å, where Si had 4 Si at 2.36 Å. At a charge of 0, with one unpaired electron and 44% of the atoms' spin on one Si and one I, it has 4 Si at 2.69 to 2.99 Å, where Si had 4 Si at 2.36 Å, and lies 0.4 Å off the site.", "The defect's own relaxation in DD-RSH-CAM gained 0.00 eV at +3, 0.00 eV at +2, 0.00 eV at +1, 0.00 eV at 0 and 0.00 eV at −1.", "At a charge of +2 the defect can capture an electron from the conduction-band bottom, which frees 0.75 eV. The atoms then move, by 0.7 amu^½ Å in mass-weighted distance, and give 0.04 eV to phonons, so the emission peaks at 0.70 eV. They relax too little within the cell for the phonons' energy to be told from noise, but by a classical estimate the band is 0.11 eV wide at half its height at 300 K. As it came, that energy is 46 meV, for a Huang–Rhys factor of 0.9, which is only for information. The two states' parabolas cross 2.9 eV up, which is the classical barrier to capture without light. Any error in DD-RSH-CAM's gap passes into these energies. With so little relaxation the barrier can't be told from noise either. This hybrid's light, as it's calculated here, wasn't checked against measurement."]}, "run_times": ["HSE06 single point, with a search for lower states, in our DFT code, 2 runs (54 atoms): 10 to 11 s each on one H100.", "HSE06 relaxation, with a search for lower states, in our DFT code, 4 runs (54 atoms): 12 to 30 s each on one H200.", "HSE06 band edges of the host in our DFT code (2 atoms): 4 s on 16 vCPUs (AMD EPYC).", "HSE06 relaxation, with a search for lower states, in our DFT code, 5 runs (54 atoms): 13 to 29 s each on one H100.", "DD-RSH-CAM single point, with a search for lower states, in our DFT code, 2 runs (54 atoms): 16 s each on one H100.", "DD-RSH-CAM relaxation, with a search for lower states, in our DFT code, 7 runs (54 atoms): 11 to 35 s each on one H100.", "DD-RSH-CAM band edges of the host in our DFT code (2 atoms): 5 s on 16 vCPUs (AMD EPYC).", "DD-RSH-CAM relaxation, with a search for lower states, in our DFT code, 3 runs (54 atoms): 22 to 49 s each on one H200.", "HSE06 single point of a reference in our DFT code, 2 runs (2 to 4 atoms): 7 to 17 s each on 8 vCPUs (AMD EPYC).", "r²SCAN single point, with a search for lower states, in our DFT code, 4 runs (54 atoms): 21 to 41 s each on 8 vCPUs (AMD EPYC).", "r²SCAN single point of a reference in our DFT code, 2 runs (2 to 4 atoms): 2 to 3 s each on 8 vCPUs (AMD EPYC).", "G₀W₀ of the host in our DFT code (2 atoms): 5 s on 16 vCPUs (AMD EPYC).", "G₀W₀ of a doped supercell in our DFT code (54 atoms): 26 s on 16 vCPUs (AMD EPYC)."]}